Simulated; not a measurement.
{"formula": "CeIr2", "space_group": "Fd-3m", "property": "relaxed structure and ground state", "method": {"name": "LDA", "program": "dft", "in_general": "The crystal is relaxed with density functional theory in a plane-wave PAW code, using LDA, the local density approximation, with spin. DFT starts from a learned potential's guess (PET-MAD or PET-OMat) where that lies near the starting structure, and from the starting structure too where the guess goes far. A few collinear magnetic orders are tried wherever a moment survives, and the relaxation keeps the starting symmetry unless such an order lowers it. All this is at 0 K, for perfectly ordered crystals, without zero-point energy, spin–orbit coupling, a Hubbard U or long-range dispersion forces.", "caveats": ["Its PAW files were made for PBE, and in tests two programs' LDA formation energies typically differed by 0.01 eV per atom, and by 0.02 in oxides."]}, "notes": ["Ce's 4f electrons are in the valence. Functionals often place such levels poorly, and we haven't tested LDA on them."], "values": {"volume_Å3_per_atom": 17.45, "density_g_per_cm3": 16.63, "formation_energy_eV_per_atom": -0.719, "band_gap_eV": 0.0, "magnetic_order": "none"}, "structure": {"origin_choice": 2, "cell": {"a": 7.482}, "sites": [["Ce", "8a", 0.125, 0.125, 0.125], ["Ir", "16d", 0.5, 0.5, 0.5]], "relaxed_in": "LDA", "starting_structure": "a calculated one from the Materials Project", "before_relaxation": {"space_group": "Fd-3m", "origin_choice": 2, "cell": {"a": 7.595}, "sites": [["Ce", "8a", 0.125, 0.125, 0.125], ["Ir", "16d", 0.5, 0.5, 0.5]]}}, "notes_on_the_results": {"notes": ["Relaxed CeIr₂: space group Fd-3m, 6 atoms in the primitive cell, 17.45 Å³ per atom, 16.63 g/cm³", "Neighbours: Ce has 12 Ir at 3.10 Å and 4 Ce at 3.24 Å. Ir has 6 Ir at 2.65 Å and 6 Ce at 3.10 Å [icosahedron].", "Formation energy: −0.719 eV per atom, from fcc Ce (space group Fm-3m) and fcc Ir (space group Fm-3m).", "Magnetism: no moments. No lower state came from starting with parallel or opposed spins.", "Band gap (LDA): none, so it is a metal. The density of states at the Fermi level, averaged over about 0.1 eV, is 1.63 per eV per atom."]}, "run_times": {"this_calculation": ["LDA single point, 16 runs: from 2 s (6 atoms, 432 k-points, light settings) to 7.8 min (12 atoms, 256 k-points, spin-polarised, light settings) on 4 vCPUs, summing to 18 min.", "LDA relaxation (6 atoms, 7×7×7 k-mesh, 5 steps): 30 s on 4 vCPUs (Intel Xeon).", "LDA single point with band energies (6 atoms, 432 k-points, bands at 83 k-points): 23 s on 4 vCPUs (Intel Xeon).", "Together these used 76 vCPU-minutes."]}}